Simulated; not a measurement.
{"formula": "SrRh2Si", "space_group": "Pmmn", "property": "relaxed structure and formation energy", "method": {"name": "r²SCAN", "program": "dft", "known_error": "On alloys and other crystals with few anions or none in our tests, it missed measured formation enthalpies by 0.05 eV per atom and volumes by 1.5% on average. Its competing phases and elements may have used any of our builds. Put on one zero, their energies agreed within 0.13 meV per atom in nine of ten, but about one magnetic run in fifty ended in another state."}, "notes": ["A learned potential took the relaxation's first steps, and DFT finished it. No distortion of lower symmetry was looked for, except any that an order of spins or orbitals brings, so the crystal may be unstable against one.", "The hull is built from a list of measured and predicted phases of these elements, in the same method. Most of those were relaxed by a learned potential and then loosely by DFT, which in a few left the potential's cell as it was.", "In our tests the cohesive energies of 22 transition metals missed by 0.4 eV per atom on average, and a compound carries its elements' errors in proportion.", "The states at the Fermi level are averaged over about 0.1 eV.", "The formation energy is relative to fcc Sr (ferromagnetic in r²SCAN, unlike the real metal; the moments lower that metal by about 8 meV per Sr atom), fcc Rh and diamond Si."], "values": {"formation_energy_eV_per_atom": -0.686, "energy_above_hull_meV_per_atom": 94, "cohesive_energy_eV_per_atom": 5.02, "band_gap_eV": 0.0, "states_at_fermi_level_per_eV_per_atom": 0.41, "unenhanced_sommerfeld_coefficient_mJ_per_K2_per_mol_of_atoms": 0.96, "density_g_per_cm3": 6.82, "volume_Å3_per_atom": 19.58, "magnetic_order": "none", "dimensions_of_bonding": 3, "is_polar": false, "nearest_neighbours_Å": {"Rh–Si": 2.41, "Sr–Rh": 3.05}, "neighbours": {"Sr": "8 Rh (4 at 3.05, 2 at 3.32 and 2 at 3.67 Å), 6 Si (2 at 3.47, 2 at 3.73 and 2 at 3.86 Å) and 6 Sr (4 at 3.92 and 2 at 4.00 Å)", "Rh": "3 Si (2 at 2.41 and 1 at 2.43 Å), 3 Rh (1 at 2.69 and 2 at 2.75 Å) and 3 Sr (2 at 3.05 and 1 at 3.32 Å)", "Si": "6 Rh (4 at 2.41 and 2 at 2.43 Å) and 4 Sr (2 at 3.47 and 2 at 3.73 Å) [2 more Sr at 3.86 Å]"}, "shortest_distances_of_other_pairs_Å": {"Si–Si": 3.98}, "lowest_mixture_of_other_formulas": [{"formula": "SrRh3Si2", "space_group": "Imma", "share_of_atoms": 0.609, "formation_energy_eV_per_atom": -0.954, "structure_is_from": "our own calculations"}, {"formula": "Sr3Rh7Si2", "space_group": "R-3m", "share_of_atoms": 0.281, "formation_energy_eV_per_atom": -0.629, "structure_is_by_analogy": true}, {"formula": "Sr5Rh2", "space_group": "C2/c", "share_of_atoms": 0.109, "formation_energy_eV_per_atom": -0.195, "structure_is_from": "Alexandria"}], "energy_above_that_mixture_meV_per_atom": 94}, "structure": {"origin_choice": 2, "cell": {"a": 3.997, "b": 6.076, "c": 6.449}, "sites": [["Sr", "2a", 0.25, 0.25, 0.1141], ["Rh", "4e", 0.25, 0.0288, 0.6438], ["Si", "2b", 0.25, 0.75, 0.374]], "relaxed_in": "r²SCAN", "before_relaxation": {"source": "a calculated one from the Alexandria database", "space_group": "Pmmn", "origin_choice": 2, "cell": {"a": 4.033, "b": 6.137, "c": 6.457}, "sites": [["Sr", "2a", 0.25, 0.25, 0.1132], ["Rh", "4e", 0.25, 0.0288, 0.6456], ["Si", "2b", 0.25, 0.75, 0.3751]]}}, "notes_on_the_results": {"notes": ["Another structure of this formula, one built by analogy with a form of CaRh₂Si, in space group P6_3/mmc, lies 84 meV per atom below the crystal. That structure has a formation energy of −0.770 eV per atom and 17.7 Å³ per atom, and is listed with 24 atoms in its primitive cell. On its own mesh of k-points, that structure's gap is zero in r²SCAN.", "No lower state came from starting with parallel spins."]}, "run_times": {"relaxation_and_ground_state": ["The learned potential PET-MAD, first guess at the structure, which DFT may not use (8 atoms): 8 s on 4 vCPUs (AMD EPYC).", "r²SCAN single point, 5 runs (8 atoms): from 11 s (54 k-points, spin-polarised) to 29 s (192 k-points, spin-polarised, light settings) on 4 vCPUs (Intel Xeon), summing to 1.7 min.", "r²SCAN relaxation (8 atoms, 240 k-points, 6 steps): 14 s on 16 vCPUs (Intel Xeon).", "r²SCAN single point with band energies (8 atoms, 280 k-points, bands at 256 k-points): 15 s on 16 vCPUs (Intel Xeon).", "Together these used 15 vCPU-minutes."]}}